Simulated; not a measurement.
{"formula": "MnFeGe", "space_group": "P-3m1", "property": "orbital make-up of the electronic states", "method": {"name": "r²SCAN, with Löwdin's projections of the states", "program": "our DFT code", "known_error": "In our tests on 61 crystals, our DFT code and VASP agreed within 0.05 eV on a centre and 1 point on a share nine times in ten, but another choice of orbitals often changes a share by 10 to 60% of itself, and typically moves a centre by 0.1 eV, or by 0.3 for an early metal's d and 0.7 for a metal's p."}, "notes": ["Our DFT code projects the states on free atoms' orbitals, made orthogonal by Löwdin's method, and our own script averages over energy, so counts and shares are approximate.", "A shell's centre is the mean energy of the middle 80% of its filled states, over all its element's atoms, and its marks are the means around their 10% and 90% points. Its count includes its share of the bonds, so a formally empty shell has one too.", "Energies are from the Fermi level, and states are counted down to −12 eV, or −17 for Ge 4s and Ge 4p. A shell may have gaps between its marks, so its centre is a mean and needn't be a level. Weight in a distant band can pull a mark far out, and the centre too.", "Densities of states are of both spins, and are converged to about 5%, except beside narrow peaks and in dips. Those at the Fermi level are averaged over about 0.1 eV, so beside a steep edge they take in its tail.", "The rest of the states lies in shells that aren't named, such as most elements' outer s, or in no orbital, as between the atoms. Most metals' empty p shells aren't projected on, so their neighbours' counts and shares take in part of that weight.", "The remaining notes are on the crystal's structure and ground state.", "r²SCAN puts the magnetic metals Cr, Fe and Co too low in energy beside many of their compounds, so one that has been made can seem unstable, most of all where that element is among its competing phases.", "r²SCAN can give a metal moments that are too large, or that the real one lacks, and can choose the wrong order.", "r²SCAN's large moments on Mn made several metals' volumes over 5% too large in our tests."], "caution": "The crystal's structure or ground state is in some doubt; see the notes after the results.", "structure": {"cell": {"a": 4.133, "c": 5.323}, "sites": [["Mn", "1a", 0, 0, 0], ["Mn", "1b", 0, 0, 0.5], ["Fe", "2d", "1/3", "2/3", 0.2015], ["Ge", "2d", "1/3", "2/3", 0.7387]], "relaxed_in": "r²SCAN", "starting_structure": "a calculated one from the Open Quantum Materials Database"}, "values": {"filled_shells": {"Mn 3d": {"electrons_per_atom": 5.7, "centre_eV": -3.09, "lower_mark_eV": -5.0, "upper_mark_eV": -1.1}, "Fe 3d": {"electrons_per_atom": 6.9, "centre_eV": -2.34, "lower_mark_eV": -4.6, "upper_mark_eV": -0.6}, "Ge 4s": {"electrons_per_atom": 1.5, "centre_eV": -9.83, "lower_mark_eV": -11.4, "upper_mark_eV": -4.8}, "Ge 4p": {"electrons_per_atom": 3.3, "centre_eV": -4.31, "lower_mark_eV": -6.7, "upper_mark_eV": -1.4}}, "states_at_the_fermi_level_per_eV_per_atom": 0.57, "mean_states_per_eV_per_atom_in_ranges_from_the_fermi_level": {"−1.5 to 0 eV": 0.77, "−0.3 to 0 eV": 0.61, "0 to 0.3 eV": 0.48, "0 to 1.5 eV": 0.7}, "shares_at_the_fermi_level_percent": {"Fe 3d": 47, "Mn 3d": 31, "Ge 4p": 12, "Ge 4s": 2, "the rest": 8}, "states_at_the_fermi_level_per_eV_per_atom_of_its_element": {"Mn 3d": 0.52, "Fe 3d": 0.8, "Ge 4s": 0.036, "Ge 4p": 0.21}}, "ground_state": {"method": "r²SCAN", "program": "our DFT code", "energy_above_hull_meV_per_atom": 97, "magnetic_order": "ferrimagnetic"}, "notes_on_the_results": {"notes": ["Within 1.5 eV of the Fermi level the density of states, per eV and atom and averaged over about 0.1 eV, is highest (1.31) at the upper end of that range. Within 1.5 eV of the Fermi level it is lowest (0.47) at +0.25 eV.", "The remaining notes are on the crystal's structure and ground state.", "The crystal's relaxation began in space group P6_3/mmc with 6 atoms in the primitive cell, and didn't keep that symmetry.", "The crystal lies 97 meV per atom above another structure of this formula, one built by analogy with a form of MnNiGe, in space group Pnma.", "Against the structure on which the magnetic orders were first compared, the lowest one's relaxation strains the crystal by up to 1.3% and shifts atoms by up to 0.26 Å."]}, "run_times": {"this_property": ["Our DFT code, r²SCAN single point with density of states (6 atoms, 700 k-points, 4,212-point k-mesh for the density of states, spin-polarised): 15 s on 16 vCPUs (AMD EPYC)."]}}